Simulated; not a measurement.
{"formula": "Zn2TeSe", "space_group": "R3m", "property": "point defect", "of": {"defect": "Te on Zn's site", "site": ["Zn", "3a", 0, 0, 0]}, "method": {"name": "DD-RSH-CAM supercell at one k-point, with the atoms held where r²SCAN+rVV10 left them after a search in PBEsol, and corrected for its size", "program": "VASP 6.6.1, with our DFT code for the band gap and the permittivities, and pydefect 0.10.1 for the correction", "known_error": "This sort of defect wasn't checked systematically, but donors' levels deeper than 0.1 eV were 0.4 eV from measured ones on average, and anion vacancies' 0.2 eV."}, "notes": ["Charges from +4 to −2 were calculated, in a supercell of 48 atoms whose images lie 11.0 Å apart. There, at one mean-value k-point, away from Γ, VASP relaxed 29 defect structures with PBEsol, and then, with r²SCAN+rVV10, the best at each charge that the defect held. A relaxation stops, often at its first step in the second functional, once it is predicted to gain under 4 meV more in the first or 8 meV in the second, and that gain is counted. One that runs out of steps may have up to 50 meV left. The size correction (after Kumagai and Oba) uses a static permittivity of 10.0 to 10.2 by axis. Of two sites it is on the one that is lowest at a charge of +4, by 0.33 eV in PBEsol. Its other charges were started only there, and on another site its levels may differ.", "Only the nearest neighbours are listed, so longer bonds may be left out.", "The remaining notes are on the crystal's structure and ground state.", "Without spin–orbit coupling, a narrow gap in r²SCAN+rVV10 of a compound of Sb, Te, Hg or Tl can be too wide as well as too narrow.", "With spin–orbit coupling a gap in r²SCAN+rVV10 is usually too narrow, so it needn't be nearer the real one than the gap without."], "caution": "Some of these results are doubtful; see the notes after them.", "values": {"host_band_gap_eV": 2.0, "stable_charges": [2, 1, 0, -1, -2], "transition_levels": [{"charges": "+2/+1", "above_valence_band_eV": 0.39, "below_conduction_band_eV": 1.61}, {"charges": "+1/0", "above_valence_band_eV": 0.79, "below_conduction_band_eV": 1.2}, {"charges": "0/-1", "above_valence_band_eV": 1.35, "below_conduction_band_eV": 0.65}, {"charges": "-1/-2", "above_valence_band_eV": 1.39, "below_conduction_band_eV": 0.61}]}, "structure": {"cell": {"a": 4.151, "c": 20.311}, "sites": [["Zn", "3a", 0, 0, 0], ["Zn", "3a", 0, 0, 0.4894], ["Te", "3a", 0, 0, 0.6189], ["Se", "3a", 0, 0, 0.1201]], "relaxed_in": "r²SCAN+rVV10", "starting_structure": "a calculated one from the Materials Project"}, "ground_state": {"method": "r²SCAN+rVV10", "program": "our DFT code", "energy_above_hull_meV_per_atom": 31, "magnetic_order": "none"}, "notes_on_the_results": {"notes": ["VASP then ran DD-RSH-CAM on five of the defect's structures and on the perfect cell, with the atoms held. Those are the states that were stable in r²SCAN or might become so, and the hybrid hasn't tested any other charge. The valence-band top is the perfect cell's highest level, moved by r²SCAN's step from its k-point to the true top, and the gap of 2.0 eV is DD-RSH-CAM's by our DFT code. These values leave out spin–orbit coupling, which narrows the ground state's gap by 0.26 eV. DD-RSH-CAM's share of exact exchange falls from 100% at short range to 14% at long range, which is the inverse of the crystal's electronic permittivity, and is half way between at 0.4 Å.", "As the Fermi level rises through the gap, the defect's charge goes from +2 to +1, then 0, then −1, then −2. (+2/+1) lies 0.39 eV above the valence-band top and 1.61 eV below the conduction-band bottom. (+1/0) lies 0.79 eV above the valence-band top and 1.20 eV below the conduction-band bottom. (0/−1) lies 1.35 eV above the valence-band top and 0.65 eV below the conduction-band bottom. (−1/−2) lies 1.39 eV above the valence-band top and 0.61 eV below the conduction-band bottom.", "Counting from the valence-band top, the study from r²SCAN+rVV10's energies, in HSE06's gap of 1.5 eV, has (+2/+1) at 0.21 eV; (+1/0) at 0.61 eV; (0/−1) at 0.99 eV; (−1/−2) at 1.14 eV. That puts (+2/+1) 1.33 eV, (+1/0) 0.93 eV, (0/−1) 0.56 eV and (−1/−2) 0.41 eV below HSE06's conduction-band bottom.", "At a charge of +2, it has 3 Te at 2.85 Å and 1 Se at 2.90 Å, where Zn had 1 Se at 2.44 Å and 3 Te at 2.59 Å. At a charge of +1, with one unpaired electron and 84% of the atoms' spin on two Te, it has 1 Se at 2.79 Å and 3 Te at 2.83 to 3.24 Å, where Zn had 1 Se at 2.44 Å and 3 Te at 2.59 Å, and lies 0.8 Å off the site. At a charge of 0, it has 1 Se at 2.76 Å, 3 Te at 2.85 to 3.47 Å and 1 Zn at 2.94 Å, where Zn had 1 Se at 2.44 Å and 3 Te at 2.59 Å, and lies 1.1 Å off the site, and one Se atom has moved 0.8 Å away from the defect's site. At a charge of −1, with one unpaired electron and 71% of the atoms' spin on two Te, it has 1 Se at 2.57 Å, 1 Zn at 2.65 Å and 2 Te at 3.10 to 3.28 Å, where Zn had 1 Se at 2.44 Å and 3 Te at 2.59 Å (of which 1 Te is now 3.59 Å away), and lies 1.5 Å off the site, and one Se atom has moved 1.3 Å away from the defect's site. At a charge of −2, it has 1 Se at 2.54 Å, 2 Zn at 2.63 Å and 1 Te at 3.23 Å, where Zn had 1 Se at 2.44 Å and 3 Te at 2.59 Å (of which 2 Te are now 3.66 Å away), and lies 1.9 Å off the site, and one Se atom has moved 1.6 Å away from the defect's site, and one Se and one Te have formed a bond of 2.99 Å.", "The charge −1 is stable by only 0.02 eV, which is within this method's error, so it may not be stable at all.", "The remaining notes are on the crystal's structure and ground state.", "Another structure of this formula, one from Alexandria in space group I-42d, lies 17 meV per atom below the crystal."]}, "run_times": {"this_property": ["Our DFT code, r²SCAN DFPT permittivity and Born charges with their ground state (4 atoms, 256 k-points, 864-point k-mesh for the density and further k-points of its own for the field's response): 63 s on 4 vCPUs (AMD EPYC).", "Our DFT code, RPA@r²SCAN dielectric matrix at one q-point with its ground state (4 atoms, 4 k-points, 907 empty bands, 150 eV screening cutoff): 15 s on 16 vCPUs (AMD EPYC).", "Our DFT code, DD-RSH-CAM single point (4 atoms, 196 k-points): 61 s on 16 vCPUs (Intel Xeon).", "Our DFT code, r²SCAN single point, 2 runs (4 atoms): 4 s (108 k-points) and 7 s (392 k-points) on 4 vCPUs.", "Our DFT code, r²SCAN single point with band energies, 3 runs (4 atoms): from 5 s (108 k-points, bands at 68 k-points) to 9 s (108 k-points, bands at 3 k-points) on 4 vCPUs, summing to 19 s.", "Our DFT code, HSE06 single point (4 atoms, 196 k-points): 26 s on 16 vCPUs (Intel Xeon).", "Our DFT code, r²SCAN DFPT Γ-point phonons, permittivity and Born charges with their ground state (4 atoms, 256 k-points, 864-point k-mesh for the density and further k-points of its own for the field's response): 2.5 min on 4 vCPUs (Intel Xeon Platinum 8488C).", "pydefect, finite-size charge corrections, 31 runs: 2 to 3 s each on 4 vCPUs, summing to 70 s.", "Its runs, timed or not, include those on the perfect crystal, and the semilocal search for the defect's structures."]}}